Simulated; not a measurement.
{"formula": "K2PtTe2", "space_group": "Immm", "property": "refractive index and optical absorption", "method": {"name": "r²SCAN+rVV10 by independent particles, moved to HSE06's gap, without excitons, local fields, phonons or spin–orbit coupling", "program": "dft", "known_error": "In our tests on 54 crystals with direct gaps over 1.2 eV, it missed the refractive index measured below the gap by 3% on average, while Abbe numbers were about a quarter too high, and absorption near the edge was often only half the measured."}, "notes": ["If p, d or f levels of Pt and Te form a band edge, spin–orbit coupling mixes them, which can brighten a weak or forbidden transition, though not one that parity forbids, and can shrink the spread between polarisations.", "The onsets share the error of HSE06's gap. In our tests on nine compounds of Pd, Pt or Ir without moments, none an oxide, fluoride or chloride, HSE06 missed the measured gap by 0.3 eV on average, either way.", "Coordinates of k are in the reciprocal axes of the conventional cell.", "The remaining notes are on the crystal's structure and ground state.", "A crystal with this formula and space group has been made, but this one began from another, predicted structure, and needn't have the same arrangement of atoms.", "Without spin–orbit coupling, a narrow gap in r²SCAN+rVV10 of a compound of Sb, Te, Hg or Tl can be too wide as well as too narrow."], "caution": "Some of these results are doubtful; see the notes after them.", "values": {"refractive_index_at_long_wavelengths": 2.53, "electronic_permittivity": 6.39, "refractive_index_at_589_nm": 2.99, "refractive_index_at_589_nm_by_polarisation": {"along a": 3.64, "along b": 2.18, "along c": 2.96}, "birefringence_at_long_wavelengths": 0.864, "birefringence_at_589_nm": 1.455, "abbe_number": null, "onset_of_direct_absorption_at_1_per_μm_eV": 2.34, "onset_above_band_gap_eV": 0.87, "onset_of_direct_absorption_at_10_per_μm_eV": 2.58, "direct_absorption_at_589_nm_per_μm": 0.34, "efficiency_of_an_ideal_solar_cell_0.5_μm_thick_by_direct_absorption_percent": 10.7}, "structure": {"cell": {"a": 4.039, "b": 5.704, "c": 14.586}, "sites": [["K", "4i", 0, 0, 0.3615], ["Pt", "2b", 0, 0.5, 0.5], ["Te", "4i", 0, 0, 0.1179]], "relaxed_in": "r²SCAN+rVV10", "starting_structure": "a calculated one from the Alexandria database"}, "ground_state": {"method": "r²SCAN+rVV10", "program": "dft", "energy_above_hull_meV_per_atom": 24, "magnetic_order": "none"}, "notes_on_the_results": {"notes": ["Every transition is moved up by 0.59 eV, which makes the least direct gap 1.99 eV, as in HSE06. The band gap in HSE06 is 1.47 eV, and without phonons nothing is absorbed between the two.", "The transition across r²SCAN+rVV10's least direct gap, at a point near k = (0.22, 0, 1), is weak: its Kane energy 2|p|²/m is 0.12 eV, as a mean over polarisations (0.00 along a, 0.35 along b and 0.00 along c). The first transition at that point whose mean Kane energy is 1 eV or more lies 0.69 eV higher.", "Direct absorption that is under 1 per μm, but can still matter in a thick piece, begins at the least direct gap of 1.99 eV.", "Some polarisation reaches 1 per μm at 2.05 eV, and at 2.43 eV all of them do, a spread of 0.39 eV. By axis, it is first reached at 2.40 eV along a, 2.05 eV along b and 2.29 eV along c. In between, the strongest absorption falls back to 1.0 per μm, at 2.29 eV.", "Up to 9 eV, the mean ε₂, smoothed by 0.1 eV, has peaks of 11 at 2.9 eV, 9.4 at 5.5 eV and 3.4 at 8.0 eV.", "Light of 589 nm lies above the direct gap, so the index there is the real part of a complex one, which we haven't tested and which can change fast with the wavelength. The mean index rises by 0.8998 from 656 to 486 nm, for an Abbe number of 2.2, which doesn't count, since the crystal absorbs at or near those wavelengths.", "Sunlight (AM1.5G) offers 30.2 mA/cm² above the band gap of 1.47 eV, of which a film 500 nm thick on a mirror, with no reflection at its front, absorbs 10.2 by direct transitions. With only the radiative loss of a perfect absorber with that gap, a film's efficiency would be 10.7%. With so indirect a gap a real film also absorbs with a phonon's help, as silicon does, and could be far more efficient.", "Spin–orbit coupling, which is left out, narrows the least direct gap by 0.11 eV, and may move the onsets by as much.", "The remaining notes are on the crystal's structure and ground state.", "The crystal lies 24 meV per atom above another structure of this formula, one from the Materials Project in space group Immm too but with its atoms arranged differently."]}, "run_times": {"this_property": ["HSE06 single point with band energies (5 atoms, 135 k-points, bands at 8 k-points): 26 s on 16 vCPUs (Intel Xeon).", "r²SCAN+rVV10 single point with independent-particle optics (5 atoms, 200 k-points, 100-point k-mesh for the optics, 69 bands, k·p interpolation between the k-points): 48 s on 4 vCPUs (Intel Xeon).", "r²SCAN+rVV10 single point with independent-particle optics (5 atoms, 200 k-points, 1 k-point for the optics, 14 empty bands): 24 s on 4 vCPUs (Intel Xeon).", "Together these used 12 vCPU-minutes."]}}